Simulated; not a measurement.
{"formula": "CuGa2Al6", "space_group": "Immm", "property": "orbital make-up of the electronic states", "method": {"name": "r²SCAN, with Löwdin's projections of the states", "program": "our DFT code", "known_error": "In our tests on 61 crystals, our DFT code and VASP agreed within 0.05 eV on a centre and 1 point on a share nine times in ten, but another choice of orbitals often changes a share by 10 to 60% of itself, and typically moves a centre by 0.1 eV, or by 0.3 for an early metal's d and 0.7 for a metal's p."}, "notes": ["Our DFT code projects the states on free atoms' orbitals, made orthogonal by Löwdin's method, and our own script averages over energy, so counts and shares are approximate.", "A shell's centre is the mean energy of the middle 80% of its filled states, over all its element's atoms, and its marks are the means around their 10% and 90% points. Its count includes its share of the bonds, so a formally empty shell has one too.", "Energies are from the Fermi level, and states are counted down to −12 eV, or −17 for Ga 4s, Ga 4p and Al 3p. A shell may have gaps between its marks, so its centre is a mean and needn't be a level. Weight in a distant band can pull a mark far out, and the centre too.", "Densities of states are of both spins, and are converged to about 5%, except beside narrow peaks and in dips. Those at the Fermi level are averaged over about 0.1 eV, so beside a steep edge they take in its tail.", "The rest of the states lies in shells that aren't named, such as most elements' outer s, or in no orbital, as between the atoms. Most metals' empty p shells aren't projected on, so their neighbours' counts and shares take in part of that weight."], "structure": {"cell": {"a": 4.213, "b": 5.978, "c": 12.589}, "sites": [["Cu", "2a", 0, 0, 0], ["Ga", "4i", 0, 0, 0.3333], ["Al", "4h", 0, 0.2684, 0.5], ["Al", "8l", 0, 0.2411, 0.1587]], "relaxed_in": "r²SCAN", "starting_structure": "a calculated one from the Alexandria database"}, "values": {"filled_shells": {"Cu 3d": {"electrons_per_atom": 9.7, "centre_eV": -4.74, "lower_mark_eV": -5.4, "upper_mark_eV": -3.8}, "Ga 4s": {"electrons_per_atom": 1.0, "centre_eV": -7.77, "lower_mark_eV": -10.6, "upper_mark_eV": -3.0}, "Ga 4p": {"electrons_per_atom": 2.6, "centre_eV": -4.05, "lower_mark_eV": -7.8, "upper_mark_eV": -1.2}, "Al 3p": {"electrons_per_atom": 2.0, "centre_eV": -4.33, "lower_mark_eV": -9.1, "upper_mark_eV": -1.1}}, "states_at_the_fermi_level_per_eV_per_atom": 0.26, "mean_states_per_eV_per_atom_in_ranges_from_the_fermi_level": {"−1.5 to 0 eV": 0.26, "−0.3 to 0 eV": 0.25, "0 to 0.3 eV": 0.29, "0 to 1.5 eV": 0.36}, "shares_at_the_fermi_level_percent": {"Al 3p": 44, "Ga 4p": 12, "Ga 4s": 4, "Cu 3d": 3, "the rest": 37}, "states_at_the_fermi_level_per_eV_per_atom_of_its_element": {"Cu 3d": 0.071, "Ga 4s": 0.05, "Ga 4p": 0.14, "Al 3p": 0.17}}, "ground_state": {"method": "r²SCAN", "program": "our DFT code", "energy_above_hull_meV_per_atom": 43, "magnetic_order": "none"}, "notes_on_the_results": {"notes": ["Within 1.5 eV of the Fermi level the density of states, per eV and atom and averaged over about 0.1 eV, is highest (0.49) at the upper end of that range. Within 1.5 eV of the Fermi level it is lowest (0.24) at −0.55 eV.", "The remaining notes are on the crystal's structure and ground state.", "The crystal's relaxation began in space group C2/m with 9 atoms in the primitive cell, and ended within 0.03 Å of the higher symmetry of space group Immm."]}, "run_times": {"this_property": ["Our DFT code, r²SCAN single point with density of states (9 atoms, 9×9×9 k-mesh, 17×17×17 k-mesh for the density of states): 29 s on 16 vCPUs (AMD EPYC)."]}}